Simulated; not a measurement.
{"property": "core-level binding energies and their shifts (XPS)", "surface": "hydroxylated monoclinic ZrO₂(-111), with 4.5 bridging OH per nm²", "species": "PhSH (benzenethiol), adsorbed whole. Its S is bonded to 1 Zr of the surface.", "structure_from": "r²SCAN+rVV10 in our DFT code relaxed it, after a search with a learned potential. It's the lowest structure found in which the adsorbate stays whole, but the search also met a lower product of a reaction. In that functional it lies at -1.11 eV from the clean slab and the free adsorbate.", "series": ["Core levels after adsorption of H2S and the thiols, RSH, on hydroxylated monoclinic ZrO₂(-111), with 4.5 bridging OH per nm², changing the group R", "Core levels after adsorption of substituted benzenes on hydroxylated monoclinic ZrO₂(-111), with 4.5 bridging OH per nm², changing the substituent", "Core levels after adsorption of PhSH on hydroxylated crystalline oxides, changing the oxide"], "slab": "The slab was cut from the bulk crystal, with 3 trilayers, of which the lowest is held. Water was split on it, at places that were sought with the learned potential PET-MAD and ranked in r²SCAN+rVV10. Its back has the same ending, which is held too. Here its cell has 18 H, 78 O, 36 Zr, S and 6 C in all, on 1.33 nm², which makes 0.75 of the added species per nm². Every OH bridges two Zr, whereas half of those on the like face of HfO₂ are terminal, so the two differ in their sites as well as their cation.", "definition": "A binding energy is the energy that takes one electron out of that atom's core shell, with the other electrons relaxed and the nuclei held, as in the main line of an X-ray photoelectron spectrum (XPS). It counts from the clean face's vacuum level, with the substrate's own lines held where they are on the clean face, as spectra are aligned in practice. A measured spectrum counts from the sample's Fermi level, and so lies several eV lower, so it's the distances between the lines here, the substrate's included, that compare with one. A shift is this line less the other, so that a positive one is a higher binding energy. Its initial-state part is the change in the depth of the shell's Kohn–Sham level without a hole, and its final-state part is the rest, which is negative where the hole is better screened. Satellites, multiplets and vibrations are left out.", "method": "Plane-wave PAW DFT in VASP 6.6.1, in r²SCAN, HSE06 and PBEsol, all on that one structure, with a cutoff of 450 eV, real-space projectors, Gaussian smearing of 0.05 eV, the Γ point, and the Coulomb kernel cut off across the vacuum. The PAW files are H, O, Zr_sv, S_GW and C. Each energy is the difference of two self-consistent total energies, with and without the hole (ΔSCF). The hole is spherical and has no spin, and the rest of the core is frozen. The runs have no spin. The electron leaves the slab. Our own classical correction turns the thin slab, with a hole in every cell, into a thick solid with one hole. It treats the hole as a charge in a layered dielectric (after Komsa and Pasquarello, Phys. Rev. Lett. 110, 095505, 2013), whose permittivity is the slab's own answer to a field in r²SCAN. With a hole the bands' fillings are held, with few or no empty bands, so VASP's warnings of too few bands and of their order are expected. The energy is minimised until a step gains under 3 meV, or for at most 16 steps (twice, if those still gain over 30), in PBEsol from the ground state's orbitals, and then in each other functional from the last one's. That aims at the state which grows out of the ground state, though where the hole pulls an empty level down, electrons can drift into it. Charges are Bader's, from critic2, and count the hole's own. They're only a rough guide to a shift, since a hole makes its atom's basin swell, and the border between two atoms of one element moves easily. So a species' gain of Bader electrons overstates what the hole draws from the slab, most of all where its atom is bonded to the surface. A bond here is a distance within about 0.4 Å of the sum of two covalent radii.", "scale": "The calculation gives only differences, so each functional is made to match one measured line of each element, which no shift depends on: S 2p3/2 at 170.2 eV in H2S gas (as given by Jolly, 1980); C 1s at 290.84 eV in CH4 gas (as given by Wang and Chong, 2025); Zr 3d5/2 at 178.8 eV from the Fermi level in zirconium (as given by the X-Ray Data Booklet), with HSE06 made to match r²SCAN on ZrCl4 gas instead; O 1s at 539.9 eV in H2O gas (as given by Ozaki et al., 2016). ", "known_errors": "Our lab check was on OH, water and small molecules on oxides, half of them on TiO₂. r²SCAN missed 14 measured shifts between two lines of one element in one sample by 0.30 eV on average, or 11% of their mean size (HSE06 by 0.31 eV and PBEsol by 0.29 eV), and by 1.1 at most, and had the right sign in 14 of the 14 of 0.2 eV or more. It missed 4 distances between lines of unlike elements by 0.34 eV on average, or 0.16% (HSE06 by 0.26 eV and PBEsol by 0.53 eV), and by 0.5 at most. That met our own marks. It had no case like this one, with such a species on this sort of substrate, so these values' errors may be larger. A transition metal's own line in a compound is less sure: r²SCAN missed 6 measured shifts of Ti, Cr, Fe and Co between gases by 0.45 eV on average, or 18% (HSE06 by 0.30 eV). The scale of Zr is set in a metallic crystal, and carries over to other materials less well. On such scales r²SCAN's binding energies of gases were off from measurements by -0.1 to +0.1 eV for Sn, -1.2 to -0.3 eV for Ti, -1.1 to -0.3 eV for Cr, +0.3 to +0.4 eV for Fe and +0.2 to +0.9 eV for Co (at most 0.3%), and no other element was tested. A distance between such a line and another element's has that error too, and shifts between like compounds should be surer. On the molecules by which we chose the PAW files, r²SCAN's shifts differed on average from those of all-electron PySCF, whose whole core relaxes, by 0.29 eV for S (6%; 6 molecules; 0.05 eV in the final-state part alone), 0.05 eV for C (1%; 10 molecules; 0.03 eV in the final-state part alone), 0.05 eV for Zr (2%; 4 molecules; 0.05 eV in the final-state part alone) and 0.03 eV for O (2%; 8 molecules; 0.05 eV in the final-state part alone). In tests on a few insulators and semiconductors, a line moved by 0.03 eV on average and 0.16 at most with the holes twice as far apart, at the same coverage (21 holes, in PBEsol); by 0.03 eV on average and 0.10 at most with a thicker slab (9 holes, in PBEsol); by 0.01 eV on average and 0.08 at most with a finer k-mesh (15 holes, in PBEsol); by 0.03 eV on average and 0.13 at most with a cutoff of 600 eV and exact projectors (9 holes, in r²SCAN). Between our thin slabs of one compound, the distance of the substrate's own lines from each other varies by up to about 0.4 eV (0.7 in SrTiO₃). No shift of a surface species from a free molecule was checked against measurements, and such a one also has the error of the face's vacuum level. The lines are for this coverage, and include the field of the species in the other cells. In three PBEsol tests outside metals, a quarter of the coverage moved a line by 0.14 to 0.37 eV, or 14 to 27% of the species' change to the vacuum level. A line also depends on its structure: bonds 0.02 Å shorter moved one molecule's Hf 4f by 0.22 eV.", "substrate": {"about": "Its own lines are of a hole on one atom near the clean slab's middle, which is only 5 Å under its outermost atoms, moved by their initial-state shifts to the mean of that element's atoms there.", "binding_energy_eV": {"Zr 3d5/2": {"r²SCAN": 186.1, "HSE06": 186.12, "PBEsol": 185.78}, "O 1s": {"r²SCAN": 534.66, "HSE06": 534.63, "PBEsol": 534.83}}, "standard_deviation_of_those_atoms'_levels_in_r²SCAN_eV": {"Zr": 0.05, "O": 0.22}, "electronic_permittivity_in_the_slab's_middle_in_r²SCAN": 4.9, "change_of_the_vacuum_level_from_the_clean_face's_in_r²SCAN_eV": -0.28}, "lines": [{"line": "S 2p3/2", "atom": "S1", "which_is": "S in PhSH, bonded to H and C, and to Zr of the surface", "atoms_like_it_with_itself": 1, "bond_lengths_ang": {"H": [1.35], "C": [1.77], "surface Zr": [2.91]}, "height_over_the_clean_face's_outermost_heavy_atom_ang": 1.3, "binding_energy_eV": {"r²SCAN": 168.83, "HSE06": 168.9, "PBEsol": 168.79}, "shifts": [{"from": "free PhSH's S bonded to H and C", "eV": {"r²SCAN": -0.57, "HSE06": -0.52, "PBEsol": -0.64}, "initial-state_part_in_r²SCAN_eV": 0.73, "final-state_part_in_r²SCAN_eV": -1.3}], "in_r²SCAN": {"bader_charge_without_and_with_the_hole_e": [0.03, -0.06], "species'_gain_of_bader_electrons_with_the_hole": 0.15, "correction_for_the_hole's_images_already_included_eV": 2.68}}, {"line": "C 1s", "atom": "C2", "which_is": "C in PhSH, bonded to 2 C and S", "atoms_like_it_with_itself": 1, "bond_lengths_ang": {"C": [1.39, 1.4], "S": [1.77]}, "height_over_the_clean_face's_outermost_heavy_atom_ang": 1.9, "binding_energy_eV": {"r²SCAN": 290.51, "HSE06": 290.6, "PBEsol": 290.55}, "shifts": [{"from": "free PhSH's C bonded to 2 C and S", "eV": {"r²SCAN": -0.64, "HSE06": -0.6, "PBEsol": -0.7}, "initial-state_part_in_r²SCAN_eV": 0.49, "final-state_part_in_r²SCAN_eV": -1.13}], "in_r²SCAN": {"bader_charge_without_and_with_the_hole_e": [-0.23, -1.24], "species'_gain_of_bader_electrons_with_the_hole": 0.13, "correction_for_the_hole's_images_already_included_eV": 2.78}}, {"line": "C 1s", "atom": "C3", "which_is": "C in PhSH, bonded to H and 2 C", "atoms_like_it_with_itself": 5, "bond_lengths_ang": {"H": [1.08], "C": [1.39, 1.39]}, "height_over_the_clean_face's_outermost_heavy_atom_ang": 2.2, "binding_energy_eV": {"r²SCAN": 289.67, "HSE06": 289.75, "PBEsol": 289.69}, "shifts": [{"from": "free PhSH's C bonded to H and 2 C (the mean of 5 such atoms, at 290.27 eV in r²SCAN, which lie from 290.09 to 290.37)", "eV": {"r²SCAN": -0.6, "HSE06": -0.58, "PBEsol": -0.65}, "initial-state_part_in_r²SCAN_eV": 0.5, "final-state_part_in_r²SCAN_eV": -1.1}], "in_r²SCAN": {"bader_charge_without_and_with_the_hole_e": [0.01, -1.25], "species'_gain_of_bader_electrons_with_the_hole": 0.11, "range_of_the_like_atoms'_initial-state_shifts_from_this_one_eV": [-0.09, 0.04], "correction_for_the_hole's_images_already_included_eV": 2.8}}, {"line": "Zr 3d5/2", "atom": "Zr4", "which_is": "surface Zr bonded to 6 O, and to S of the species", "atoms_like_it_with_itself": 1, "bond_lengths_ang": {"O": [2.01, 2.06, 2.1, 2.11, 2.21, 2.32], "species S": [2.91]}, "height_over_the_clean_face's_outermost_heavy_atom_ang": -1.6, "binding_energy_eV": {"r²SCAN": 185.8, "HSE06": 185.8, "PBEsol": 185.5}, "shifts": [{"from": "the substrate's own line", "eV": {"r²SCAN": -0.31, "HSE06": -0.32, "PBEsol": -0.29}, "initial-state_part_in_r²SCAN_eV": -0.35, "final-state_part_in_r²SCAN_eV": 0.04}], "in_r²SCAN": {"bader_charge_without_and_with_the_hole_e": [2.61, 2.66], "correction_for_the_hole's_images_already_included_eV": 2.3}}], "agreement_of_the_functionals": {"shifts_whose_sign_they_agree_on": 4, "shifts_whose_sign_they_disagree_on": 0, "their_mean_span": "0.08 eV, or 16% of the shifts' mean size"}, "clean_face's_top_atoms'_binding_energies_in_r²SCAN_eV": ["Zr bonded to 7 O, 1.2 Å deep: 186.55", "Zr bonded to 6 O, 1.7 Å deep: 185.88", "Zr bonded to 7 O, 2.0 Å deep: 186.24"], "structure": {"about": "In Å, with z along the outward normal. The atoms with lines are numbered, and the rest of the species and the slab's nearest atoms follow.", "cell_ang": [[11.97, 0.0, 0.0], [-4.981, 11.115, 0.0], [0.0, 0.0, 24.0]], "atoms": ["S1 0.00 0.00 0.00", "C2 0.57 -1.56 0.62", "C3 1.90 -1.82 0.92", "Zr4 -0.20 -0.38 -2.88", "C 2.26 -3.08 1.38", "C 1.30 -4.08 1.55", "C -0.03 -3.81 1.24", "C -0.40 -2.55 0.78", "H 1.17 0.65 -0.09", "H 2.66 -1.07 0.77", "H 3.30 -3.29 1.61", "H 1.59 -5.06 1.90", "H -0.79 -4.58 1.34", "H -1.43 -2.34 0.53", "O -0.25 -0.76 -4.86", "O -0.60 1.62 -2.58", "O 1.80 0.25 -3.04", "O -1.48 -1.90 -2.20", "O 1.05 -2.16 -2.50", "O -2.35 0.11 -3.60", "H 3.49 0.35 -0.95", "H -3.01 -3.48 -0.91", "O 3.88 -0.47 -1.28", "H 1.72 -4.27 -0.91", "O 1.91 2.61 -1.52", "O -2.51 -4.23 -1.26", "H 2.42 3.28 -1.05", "O 1.26 -4.80 -1.57", "Zr 2.97 -1.55 -2.99", "Zr -2.00 0.22 -5.71", "Zr -3.27 -1.87 -3.29", "Zr -0.49 -3.81 -2.51", "H -3.89 -0.41 -1.07", "Zr -2.68 2.16 -2.99"]}, "run_times": ["the ground state of a slab in VASP, in PBEsol and then r²SCAN and then HSE06, with its answer to a field (139 atoms): 3,718 s on 16 vCPUs (AMD EPYC).", "a core hole of a slab in VASP, in PBEsol and then r²SCAN and then HSE06, 4 runs (139 atoms): 1,832 to 2,742 s each on 16 vCPUs (AMD EPYC, Intel Xeon)."]}